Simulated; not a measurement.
{"formula": "CoZr6Cl15", "space_group": "Im-3m", "property": "band gap under pressure", "method": {"name": "r²SCAN, from cells of slightly less and more volume with the shape and atoms relaxed, at 0 K", "program": "dft", "known_error": "In our tests of r²SCAN on nine mostly stiff crystals without moments, the gap's dE/d ln V was on average 1.0 eV from the measured one and its dE/dP 7 meV per GPa, though a soft crystal's error per GPa can be many times that."}, "notes": ["The remaining notes are on the crystal's structure and ground state.", "The gap of a halide in r²SCAN is typically 25 to 35% too narrow, by our tests."], "structure": {"cell": {"a": 10.266}, "sites": [["Co", "2a", 0, 0, 0], ["Zr", "12e", 0.2392, 0, 0], ["Cl", "6b", 0, 0.5, 0.5], ["Cl", "24h", 0, 0.2476, 0.2476]], "relaxed_in": "r²SCAN", "starting_structure": "a calculated one from the Materials Project"}, "values": {"gap_slope_with_pressure_meV_per_GPa": -41.3, "gap_slope_with_log_volume_eV": 1.36, "least_direct_gap_slope_with_log_volume_eV": 1.36, "hydrostatic_bulk_modulus_GPa": 33.0}, "ground_state": {"method": "r²SCAN", "program": "dft", "energy_above_hull_meV_per_atom": 0, "band_gap_eV": 1.34, "magnetic_order": "none"}, "notes_on_the_results": {"notes": ["With 2% less and more volume (steps of 0.02 in ln V), and the shape and atoms relaxed, the pressure changes by +0.70 and −0.61 GPa, which is a bulk modulus of 33.0 GPa.", "The r²SCAN gap changes by −28 meV when squeezed and by +27 meV when stretched, so dE/d ln V is 1.36 eV and dE/dP is −41.3 meV per GPa.", "The gap stays direct, so the least direct gap has nearly the same slope."]}, "run_times": {"this_property": ["r²SCAN relaxation in a fixed cell, 3 runs (22 atoms, 5×5×5 k-mesh): from 9 s (1 step) to 17 s (4 steps) on 16 vCPUs (AMD EPYC), summing to 39 s.", "r²SCAN single point with band energies, 3 runs (22 atoms, 3×3×3 k-mesh, bands at 7 k-points): 13 to 15 s each on 4 vCPUs (AMD EPYC), summing to 42 s.", "Together these used 13 vCPU-minutes."]}}